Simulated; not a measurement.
{"title": "Re dissolved in AuAl₂", "series": ["Guests in AuAl₂, on the Al site", "Guests in AuAl₂, on the Au site", "Re in intermetallic compounds, on a host atom's site"], "method": "Plane-wave PAW DFT in our DFT code, in a neutral periodic cell of the ideal crystal, of fixed size, at 0 K, with no zero-point energy or spin–orbit coupling. The learned potential PET-MAD-S 1.6 proposed starting structures, and gives none of the values. r²SCAN relaxed them with quicker settings: a 2×2×2 k-mesh, a smearing of 0.2 eV, coarser grids, larger cores for a host's late metals, and plane waves that fade out around 390 eV. r²SCAN's energies are single points at those structures, on a 6×6×6 mesh (interpolated from a coarser one) with that cutoff at 450 eV and a search for lower electronic and magnetic states, and are extrapolated from a smearing of 0.1 eV to none. PBEsol, RPBE and optB86b-vdW gave single points on the coarse mesh, with spin only where r²SCAN has moments and with those structures stretched to each one's own lattice, and take r²SCAN's correction for the mesh.", "definitions": "A solution energy is that of putting one guest atom in the crystal, and is positive where that costs energy. The guest comes from hexagonal close-packed Re. A removed host atom goes to a reservoir at either of two limits. Each is where the host meets that pure element (face-centred cubic Au; face-centred cubic Al) or, if that comes first, where the other element's vacancies cost nothing. Each method has its own limits, which are named as in r²SCAN. These are outer bounds, which ignore antisites, the host's other compounds and any that the guest would form. A relaxation volume is by how much the defect would swell a free crystal, from the cell's pressure. The strain energy is roughly what that swelling would take off the solution energy, and hasn't been taken off. A route's highest saddle includes the making of any vacancy, and so is its activation energy in equilibrium, along its easiest direction. Routes and sites that aren't listed aren't compared, and may be lower.", "known_errors": "These solution energies haven't been checked against measurements. In compounds, activation energies were on average 51% off the measured ones, and 9 of 10 were too high. That misses our mark for the values. In tests, a final mesh 1.6 times as dense moved 9 solution energies by 0.03 eV on average (0.9% of their size, and 0.06 eV at most). Cells of twice the size moved 15 solution energies by 0.05 eV on average (1.4% of their size, and 0.19 eV at most). VASP in our DFT code's place moved 9 solution energies by 0.01 eV on average (0.3% of their size, and 0.03 eV at most).", "doubts": ["Some of these results are doubtful; see the notes after them."], "host": {"name": "AuAl₂", "structure": "fluorite", "space_group": "Fm-3m (225)", "r²SCAN lattice constants, Å": [6.012, 6.012, 6.012], "r²SCAN bulk modulus, GPa": 118, "supercell": "96 sites, at least 12.02 Å from their images", "formation energy, eV per atom": {"r²SCAN": -0.48, "PBEsol": -0.45, "RPBE": -0.42, "optB86b-vdW": -0.44}, "r²SCAN mean Bader charges, e": {"Au": -3.81, "Al": 1.9}, "r²SCAN chemical potentials, in eV from the pure elements'": {"Au-rich": {"Au": 0.0, "Al": -0.73}, "Al-rich": {"Au": -1.45, "Al": 0.0}}}, "sites": {"on the Au site": {"solution energy, eV": {"against pure Au": {"r²SCAN": 2.17, "PBEsol": 2.23, "RPBE": 1.77, "optB86b-vdW": 1.92}, "Au-rich": {"r²SCAN": 2.17, "PBEsol": 2.23, "RPBE": 1.77, "optB86b-vdW": 1.92}, "Al-rich": {"r²SCAN": 0.72, "PBEsol": 0.87, "RPBE": 0.52, "optB86b-vdW": 0.6}}, "agreement": "r²SCAN, PBEsol, RPBE and optB86b-vdW put its value against pure Au from 1.77 to 2.23 eV, a spread of 21% of r²SCAN's value.", "in r²SCAN": {"guest's nearest atoms' distances, Å": {"Al": [2.53, 2.53, 2.54, 2.54, 2.54, 2.54, 2.54, 2.54]}, "guest's Bader charge, e": -5.1, "guest's Bader volume, Å³": 45.0, "guest's moment, μB": 0.0, "relaxation volume, Å³": 2.5, "those distances in the perfect crystal, Å": {"Al": [2.6, 2.6, 2.6, 2.6, 2.6, 2.6, 2.6, 2.6]}, "guest's distance from the site, Å": 0.01, "largest move of a host atom, Å": 0.07, "strain energy of the fixed cell, eV": 0.0, "atoms around the guest (x y z from it, Å)": "Al 1.46 -1.47 -1.46; Al 1.46 1.47 -1.46; Al -1.47 1.46 -1.46; Al 1.46 -1.47 1.47; Al 1.46 1.46 1.47; Al -1.47 -1.47 -1.46; Al -1.47 -1.46 1.46; Al -1.47 1.46 1.47"}}, "on the Al site": {"solution energy, eV": {"against pure Al": {"r²SCAN": 3.37, "PBEsol": 3.41, "RPBE": 3.3, "optB86b-vdW": 3.4}, "Au-rich": {"r²SCAN": 2.64, "PBEsol": 2.73, "RPBE": 2.67, "optB86b-vdW": 2.74}, "Al-rich": {"r²SCAN": 3.37, "PBEsol": 3.41, "RPBE": 3.3, "optB86b-vdW": 3.4}}, "agreement": "r²SCAN, PBEsol, RPBE and optB86b-vdW put its value against pure Al from 3.30 to 3.41 eV, a spread of 3% of r²SCAN's value.", "in r²SCAN": {"guest's nearest atoms' distances, Å": {"Au": [2.62, 2.62, 2.62, 2.62], "Al": [2.97, 2.97, 2.97, 2.97, 2.97, 2.97]}, "guest's Bader charge, e": 0.08, "guest's Bader volume, Å³": 21.3, "guest's moment, μB": 0.82, "relaxation volume, Å³": 0.2, "those distances in the perfect crystal, Å": {"Au": [2.6, 2.6, 2.6, 2.6], "Al": [3.01, 3.01, 3.01, 3.01, 3.01, 3.01]}, "guest's distance from the site, Å": 0.0, "largest move of a host atom, Å": 0.04, "strain energy of the fixed cell, eV": 0.0, "atoms around the guest (x y z from it, Å)": "Au -1.51 -1.52 1.51; Au 1.52 1.51 1.51; Au 1.51 -1.51 -1.51; Au -1.51 1.51 -1.52; Al -2.97 0.00 0.00; Al 0.00 0.00 2.97; Al 0.00 2.97 0.00; Al 0.00 -2.97 0.00; Al 0.00 0.00 -2.97; Al 2.97 0.00 0.00"}}}, "compared": {"Au-rich": {"lowest of these sites": {"r²SCAN": "Au site", "PBEsol": "Au site", "RPBE": "Au site", "optB86b-vdW": "Au site"}, "each route's highest saddle over the guest on its lowest site, eV": {"by Al vacancies": {"r²SCAN": 2.49, "PBEsol": 2.43, "RPBE": 2.37, "optB86b-vdW": 2.54}}}, "Al-rich": {"lowest of these sites": {"r²SCAN": "Au site", "PBEsol": "Au site", "RPBE": "Au site", "optB86b-vdW": "Au site"}, "each route's highest saddle over the guest on its lowest site, eV": {"by Al vacancies": {"r²SCAN": 5.4, "PBEsol": 5.14, "RPBE": 4.88, "optB86b-vdW": 5.18}}}}, "notes_on_the_results": {"doubts": ["The guest's moment in the guest on the Al site differs between the two meshes, so the other methods' correction for the mesh is doubtful.", "The route by Al vacancies has doubts, which its own record lists."]}, "run_times": ["r²SCAN relaxation of the perfect supercell, in our DFT code (96 atoms): 43 s on 16 vCPUs (AMD EPYC).", "r²SCAN single points at the full cutoff, on the fine mesh with a search for lower electronic states, and on the coarse mesh, in our DFT code, 3 runs (96 atoms): 25 to 30 s each on one H100.", "single points in PBEsol, RPBE, optB86b-vdW, in our DFT code, 3 runs (96 atoms): 11 to 21 s each on one H100.", "relaxations of a reference crystal or molecule in each functional, in our DFT code, 8 runs (1 to 3 atoms): 5 to 14 s each on 8 vCPUs (AMD EPYC, Intel Xeon).", "a search for single sites' forms with the learned potential PET-MAD-S 1.6, which only proposes structures, 2 runs (96 atoms): 50 s each on 4 vCPUs (Intel Xeon).", "r²SCAN relaxations of one site, in our DFT code, 2 runs (96 atoms): 137 to 334 s each on 8 vCPUs (AMD EPYC 9755)."]}